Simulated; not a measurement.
{"formula": "ZrRh4Zn2Si", "space_group": "P4/mmm", "property": "plasma frequency and Fermi velocity", "method": {"name": "r²SCAN", "program": "The DFT code and BoltzTraP2 26.3.1", "known_error": "In our tests on 28 metals, its plasma frequencies missed the measured ones by 13% in the median and were mostly too high, most of all in the magnets Fe and FeSn, at 1.7 and 2.6 times the measured."}, "notes": ["BoltzTraP2 interpolated the bands from 168 irreducible k-points. The sums over the Fermi surface are at 300 K, without spin–orbit coupling. The plasma frequency is Drude's, unscreened. All electrons are taken to have one mean free path λ, which isn't calculated. Correlations that make electrons heavier are left out."], "structure": {"cell": {"a": 4.18, "c": 6.424}, "sites": [["Zr", "1a", 0, 0, 0], ["Rh", "4i", 0, 0.5, 0.2736], ["Zn", "1b", 0, 0, 0.5], ["Zn", "1c", 0.5, 0.5, 0], ["Si", "1d", 0.5, 0.5, 0.5]], "relaxed_in": "r²SCAN", "starting_structure": "a calculated one from the Open Quantum Materials Database"}, "values": {"plasma_frequency_eV": 3.35, "rms_fermi_velocity_1e5_m_per_s": 5.62, "resistivity_times_mean_free_path_1e-16_ohm_m2": 26.6, "lowest_plasma_frequency_eV": 2.97, "highest_plasma_frequency_eV": 4.02, "resistivity_times_mean_free_path_along_best_axis_1e-16_ohm_m2": 16.5, "resistivity_times_mean_free_path_along_worst_axis_1e-16_ohm_m2": 38.4}, "ground_state": {"method": "r²SCAN", "program": "dft", "energy_above_hull_meV_per_atom": 0, "magnetic_order": "none"}, "notes_on_the_results": {"notes": ["The plasma frequency is 2.97 eV in the ab plane and 4.02 along c, with a root mean square of 3.35. On their own k-mesh, these sums have 0.19 states per eV and atom at the Fermi level.", "The resistivity times λ is 38.4 × 10⁻¹⁶ Ω m² in the ab plane and 16.5 along c, with a harmonic mean of 26.6."]}, "run_times": {"this_property": ["r²SCAN single point with band energies, 2 runs (8 atoms, 384 k-points): 11 s (bands at 75 k-points) and 13 s (bands at 168 k-points) on 4 vCPUs (AMD EPYC).", "r²SCAN single point with band energies (8 atoms, 384 k-points, bands at 320 k-points): 9 s on 16 vCPUs (AMD EPYC).", "BoltzTraP2, band interpolation and Boltzmann transport, 2 runs (8 atoms): 6 s (4 bands, 75 irreducible k-points) and 8 s (6 bands, 168 irreducible k-points) on 4 vCPUs (Intel Xeon).", "Together these used 4.9 vCPU-minutes."]}}